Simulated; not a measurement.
{"formula": "RuGa3", "space_group": "P4_2/mnm", "property": "Mössbauer parameters", "of": {"nucleus": "99Ru"}, "method": {"name": "r²SCAN", "program": "dft", "known_error": "In our tests its isomer shifts missed 11 measured ones by 0.06 mm/s on average, of a range of 1.9."}, "notes": ["The parameters are for atoms at rest. Velocities are for the γ ray of 89.4 keV. The coupling is eQVzz, for the excited level's tabulated quadrupole moment Q of +231 mb (Stone, IAEA, INDC(NDS)-0833, 2021).", "The isomer shift is against Ru metal, from the density at the nucleus by a straight line that is fitted to the measured shifts of 11 sites. Four of those are complex ions, which we calculated in salts of our own choice. We haven't compared this nucleus's calculated couplings with measured ones.", "The remaining notes are on the crystal's structure and ground state.", "In an intermetallic compound, boride, carbide or silicide of a transition metal, the gap in r²SCAN can be too wide as well as too narrow."], "values": {"sites": {"Ru": {"isomer_shift_mm_per_s": -0.37, "quadrupole_coupling_mm_per_s": 0.13, "Vzz_1e21_V_per_m2": 1.73, "asymmetry": 0.42, "Vzz_axis": "along c"}}}, "structure": {"cell": {"a": 6.461, "c": 6.727}, "sites": [["Ru", "4f", 0.1598, 0.1598, 0], ["Ga", "4c", 0, 0.5, 0], ["Ga", "8j", 0.3455, 0.3455, 0.2655]], "relaxed_in": "r²SCAN", "starting_structure": "a measured one from the Crystallography Open Database"}, "ground_state": {"method": "r²SCAN", "program": "dft", "energy_above_hull_meV_per_atom": 0, "magnetic_order": "none"}, "notes_on_the_results": {"notes": ["By Löwdin's projections, Ru's d orbitals hold 7.54 electrons, and dxy + dx²−y² − (dxz + dyz)/2 − dz² is 0.00, with z along the axis of Vzz. These counts move charge from anions to cations, so they compare only between sites with like neighbours, and to about 0.03 electron. A positive imbalance makes Vzz more positive, but uneven p orbitals, which aren't counted, often outweigh it."]}, "run_times": {"this_property": ["r²SCAN single point with electric field gradients (16 atoms, 128 k-points): 17 s on 4 vCPUs (AMD EPYC).", "r²SCAN single point (16 atoms, 128 k-points): 19 s on 4 vCPUs (AMD EPYC).", "Together these used 2.4 vCPU-minutes."]}}